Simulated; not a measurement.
{"formula": "HfPdPt", "space_group": "I4mm", "property": "plasma frequency and Fermi velocity", "method": {"name": "r²SCAN", "program": "The DFT code and BoltzTraP2 26.3.1", "known_error": "In our tests on 28 metals, its plasma frequencies missed the measured ones by 13% in the median and were mostly too high, most of all in the magnets Fe and FeSn, at 1.7 and 2.6 times the measured."}, "notes": ["BoltzTraP2 interpolated the bands from 338 irreducible k-points. The sums over the Fermi surface are at 300 K, without spin–orbit coupling. The plasma frequency is Drude's, unscreened. All electrons are taken to have one mean free path λ, which isn't calculated. Correlations that make electrons heavier are left out."], "values": {"plasma_frequency_eV": 4.56, "rms_fermi_velocity_1e5_m_per_s": 5.03, "resistivity_times_mean_free_path_1e-16_ohm_m2": 13.1, "lowest_plasma_frequency_eV": 3.98, "highest_plasma_frequency_eV": 4.82, "resistivity_times_mean_free_path_along_best_axis_1e-16_ohm_m2": 12.4, "resistivity_times_mean_free_path_along_worst_axis_1e-16_ohm_m2": 14.6}, "structure": {"cell": {"a": 3.426, "c": 8.689}, "sites": [["Hf", "2a", 0, 0, 0], ["Pd", "2a", 0, 0, 0.3345], ["Pt", "2a", 0, 0, 0.6559]], "relaxed_in": "r²SCAN", "starting_structure": "a calculated one from the Open Quantum Materials Database"}, "ground_state": {"method": "r²SCAN", "program": "dft", "energy_above_hull_meV_per_atom": 66, "magnetic_order": "none"}, "notes_on_the_results": {"notes": ["The plasma frequency is 4.82 eV in the ab plane and 3.98 along c, with a root mean square of 4.56. On their own k-mesh, these sums have 0.53 states per eV and atom at the Fermi level.", "The resistivity times λ is 12.4 × 10⁻¹⁶ Ω m² in the ab plane and 14.6 along c, with a harmonic mean of 13.1."]}, "run_times": {"this_property": ["r²SCAN single point with band energies, 3 runs (3 atoms, 864 k-points): from 18 s (bands at 153 k-points) to 35 s (bands at 320 k-points) on 4 vCPUs (Intel Xeon), summing to 80 s.", "BoltzTraP2, band interpolation and Boltzmann transport, 2 runs (3 atoms, 2 bands): 8 s (338 irreducible k-points) and 10 s (153 irreducible k-points) on 4 vCPUs (AMD EPYC).", "Together these used 6.5 vCPU-minutes."]}}